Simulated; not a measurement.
{"series": "Ru(acac)2(CO)2* → Ru(acac)2(CO)* + CO* (acac is acetylacetonate, C5H7O2) on Ru(10-15)", "what_changes": "the layer that covers the face", "about": "These values are gathered from the members' own records, and the series may have further members that aren't given here. A pair of members is compared in the methods that have both. The methods disagree on it if two put it in opposite orders, each by more than any stated margin, and it's otherwise too close to tell if one is within that margin. Signs are counted likewise. A percentage is null where the mean size is within the margin. Agreement between methods doesn't show that they're right.", "quantities": [{"quantity": "the top above the free molecule, in eV", "methods_and_checks": ["Plane-wave PAW DFT. rev-vdW-DF2 made the structures and vibrations, from starts that learned potentials proposed, and r²SCAN+rVV10, optB88-vdW and RPBE are single points on those structures. optB88-vdW is close kin to rev-vdW-DF2, so their agreement shows little. RPBE has no dispersion, so it binds large fragments too weakly, to the slab and to each other. A star marks what is adsorbed. Energies are electronic, with no zero-point energy unless they say so. PET-MAD ran with D3 dispersion. A covered cell keeps its whole layer, and no barrier to getting through that is counted. Against 15 barriers of small molecules on Ru, Rh, Ir and NiAl, derived from measurements (three are those of functionals that match molecular beams, one of them RPBE), the mean absolute error was 0.41 eV (46% of the mean size) in rev-vdW-DF2, 0.50 (55%) in r²SCAN+rVV10, 0.35 (39%) in optB88-vdW and 0.16 (18%) in RPBE. On average rev-vdW-DF2 put the 7 from the gas 0.56 eV (77%) too low, the 5 splittings on the surface 0.29 eV (31%) too low and the 3 recombinations 0.28 eV (22%) too high. In rev-vdW-DF2, 29 differences between them of over 0.2 eV (0.87 on average) were 58% off, and 86% had the right sign. So rev-vdW-DF2 missed our pass mark (0.2 eV and 25%, with differences under 50% off and 85% right in sign). RPBE met it. Trends between faces are barely tested. No measured case had a halogen, a precursor or a large ligand, or was on Mo or a silicide. That check is of clean faces. Among spectators only two values were checked, water's binding among O on Ru and CO's barrier to burning among O on Rh (with 0.44 of a layer, against the measured 0.5), and the mean absolute error was 0.18 eV (20% of the mean size) in rev-vdW-DF2, 0.33 (37%) in r²SCAN+rVV10, 0.18 (21%) in optB88-vdW and 0.27 (30%) in RPBE. These are too few for a pass."], "members": [{"member": "acac*, 2 in the cell, or 1.2 a nm² (acac is acetylacetonate, C5H7O2)", "note": "Its own record lists doubts.", "rev-vdW-DF2": -2.48, "r²SCAN+rVV10": -3.21, "optB88-vdW": -2.59, "RPBE": 1.72}, {"member": "CH3*, 7 in the cell, or 4.1 a nm²", "note": "Its own record lists doubts.", "rev-vdW-DF2": -2.32, "r²SCAN+rVV10": -3.0, "optB88-vdW": -2.46, "RPBE": 1.54}, {"member": "Al*, 10 in the cell, or 5.9 a nm²", "rev-vdW-DF2": -3.5, "r²SCAN+rVV10": -4.0, "optB88-vdW": -3.57, "RPBE": -0.56}, {"member": "CO*, 10 in the cell, or 5.9 a nm²", "note": "Its own record lists doubts.", "rev-vdW-DF2": -2.82, "r²SCAN+rVV10": -3.79, "optB88-vdW": -2.8, "RPBE": 2.13}, {"member": "NH*, 10 in the cell, or 5.9 a nm²", "note": "On the lowest proposed path DFT found no saddle, and its start relaxed straight to the products. Its own record lists doubts. ", "rev-vdW-DF2": -1.86, "r²SCAN+rVV10": -2.54, "optB88-vdW": -2.06, "RPBE": 1.35}, {"member": "O*, 10 in the cell, or 5.9 a nm²", "note": "Its own record lists doubts. ", "rev-vdW-DF2": -1.86, "r²SCAN+rVV10": -2.47, "optB88-vdW": -2.09, "RPBE": 1.65}, {"member": "Si*, 10 in the cell, or 5.9 a nm²", "note": "Its own record lists doubts.", "rev-vdW-DF2": -1.86, "r²SCAN+rVV10": -2.39, "optB88-vdW": -1.96, "RPBE": 0.88}, {"member": "H*, 15 in the cell, or 8.9 a nm²", "note": "Its own record lists doubts.", "rev-vdW-DF2": -2.51, "r²SCAN+rVV10": -3.21, "optB88-vdW": -2.41, "RPBE": 0.93}, {"member": "B*, 18 in the cell, or 10.6 a nm²", "note": "The reactants are still whole on both sides of this saddle, so it only changes how they're bound. Its own record lists doubts.", "rev-vdW-DF2": -2.11, "r²SCAN+rVV10": -2.58, "optB88-vdW": -2.09, "RPBE": 0.69}], "agreement": {"margin": 0.05, "all methods but RPBE": {"on_each_member's_sign": {"agree": 9, "disagree": 0}, "on_each_pair's_order": {"agree": 29, "disagree": 0, "too_close_to_tell": 7}}, "all methods": {"on_each_member's_sign": {"agree": 1, "disagree": 8}, "on_each_pair's_order": {"agree": 12, "disagree": 19, "too_close_to_tell": 5}}, "r²SCAN+rVV10 against rev-vdW-DF2": {"on_each_member's_sign": {"agree": 9, "disagree": 0}, "on_each_pair's_order": {"agree": 31, "disagree": 0, "too_close_to_tell": 5}, "mean_difference": -0.652, "mean_absolute_difference_as_percent_of_the_mean_size": 27.5, "mean_absolute_difference_in_changes_between_members_as_percent_of_their_mean_size": 27.9}, "optB88-vdW against rev-vdW-DF2": {"on_each_member's_sign": {"agree": 9, "disagree": 0}, "on_each_pair's_order": {"agree": 29, "disagree": 0, "too_close_to_tell": 7}, "mean_difference": -0.0789, "mean_absolute_difference_as_percent_of_the_mean_size": 4.6, "mean_absolute_difference_in_changes_between_members_as_percent_of_their_mean_size": 21.1}, "RPBE against rev-vdW-DF2": {"on_each_member's_sign": {"agree": 1, "disagree": 8}, "on_each_pair's_order": {"agree": 15, "disagree": 16, "too_close_to_tell": 5}, "mean_difference": 3.52, "mean_absolute_difference_as_percent_of_the_mean_size": 148.5, "mean_absolute_difference_in_changes_between_members_as_percent_of_their_mean_size": 136.6}}}]}